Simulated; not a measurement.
{"fragment": "HCHO", "formula": "CH2O", "face": "Mo₅Si₃(110)", "about": "Part of a network of reactions for the thermal atomic layer deposition of Mo5Si3 on itself. The slab was cut from the crystal at rev-vdW-DF2's lattice (a = 9.661, c = 4.905 Å), and is 6.8 Å thick, with its lowest 39% of atoms held and Si outermost. In rev-vdW-DF2 it had the lowest surface energy of 18 endings of 3 low-index faces that aren't polar, each in its smallest cell, at chemical potentials midway between those of the film's equilibria with its two neighbouring solids. In rev-vdW-DF2's tests of this slab with Cl, CO and an adatom, a finer k-mesh than the energies' moved an energy of adsorption by up to 0.01 eV (0.7%), a wider cell (where the site was the same) by 0.010 eV (0.5%), and more held layers by 0.11 eV (5.8%), where the percentages are of those energies' mean size.", "method": "Plane-wave PAW DFT. rev-vdW-DF2 made the structures and vibrations, from starts that learned potentials proposed, and r²SCAN+rVV10, optB88-vdW and RPBE are single points on those structures. optB88-vdW is close kin to rev-vdW-DF2, so their agreement shows little, and RPBE has no dispersion, so it binds large fragments too weakly. A star marks what is adsorbed. Each fragment is alone in its cell on a clean face, where a film that grows is crowded and rough. Energies are electronic, with no zero-point energy unless they say so. The slab is Mo30Si24, with its lowest 21 atoms held, in a cell of 1.01 nm² by 22.5 Å, with a dipole correction. Its k-mesh is 2×2 shifted for structures and 3×3 for energies, which are extrapolated from a Gaussian smearing of 0.2 eV. Each energy had a search for lower electronic states. rev-vdW-DF2's also tested for a magnet, and the other methods have spin only where it found one. Free molecules and solids were relaxed in rev-vdW-DF2 too, in cells and meshes of their own, and each method has one cutoff for them and the slab. Atoms count as bonded within 1.22 times the sum of their covalent radii plus 0.1 Å, and hollows of different stacking aren't told apart. Wavenumbers are with the slab held still, so by the reduced mass the stretch of a bond to one of its atoms is too low, by up to about half where that atom is much the lighter.", "search": "The learned potential PET-MAD relaxed 40 starts, which were made by docking it at random sites. It then tried 16 changes to the lowest. Another learned potential relaxed 96 more starts. DFT relaxed 4 of the proposed structures.", "known_errors": ["Against 9 binding energies of H, O and small molecules on Ru, Rh and Ir, derived from measurements, the mean absolute error was 0.33 eV (29% of the mean size) in rev-vdW-DF2, 0.49 (43%) in r²SCAN+rVV10, 0.33 (29%) in optB88-vdW and 0.29 (25%) in RPBE. In rev-vdW-DF2, all of them were too strong. RPBE's error is mostly that of NH₃ and two alkanes, which it binds too weakly or not at all. In rev-vdW-DF2, 7 differences between them of over 0.2 eV (0.61 on average) were 25% off, and 100% had the right sign. So rev-vdW-DF2 missed our pass mark (0.2 eV and 25%, with differences under 50% off and 85% right in sign). Trends between faces are barely tested. No measured case had a halogen, a precursor or a large ligand, or was on Mo or a compound.", "A random 75 early fragments were searched again, about three times as hard and from another seed. In rev-vdW-DF2 that found a state over 0.1 eV lower (3% of a mean formation energy) in 6 of them, by at most 0.8 eV. The larger ones among them had had about 50 to 65 starts on PET-MAD, where later ones have 112."], "adsorption_energy_eV": {"reaction": "HCHO(g) → HCHO*", "rev-vdW-DF2": -1.92, "r²SCAN+rVV10": -2.13, "optB88-vdW": -1.93, "RPBE": -1.07, "range": "1.06 eV, 60% of their mean size (0.21 eV without RPBE)", "signs": "agree"}, "formation_energy_eV": {"reaction": "CH4(g) + H2O(g) → HCHO* + 2 H2(g)", "rev-vdW-DF2": 0.42, "r²SCAN+rVV10": 0.48, "optB88-vdW": 0.34, "RPBE": 1.3, "range": "0.96 eV, 151% of their mean size (0.14 eV without RPBE)", "signs": "agree"}, "desorption": {"about": "Whole, by detailed balance with an ideal gas, assuming that every collision sticks with no barrier, on 15 sites a nm². It may react sooner. The adsorbate's atoms vibrate harmonically on a rigid slab, with imaginary modes and those under 50 cm⁻¹ raised to that, which understates the entropy of what is loosely bound.", "°C": [200, 300, 400], "rev-vdW-DF2_zero_point_change_on_adsorbing_eV": 0.12, "free_energy_of_adsorption_at_10_Pa_eV": {"rev-vdW-DF2": [-0.54, -0.27, 0.01], "r²SCAN+rVV10": [-0.74, -0.47, -0.2], "optB88-vdW": [-0.54, -0.27, 0.0], "RPBE": [0.32, 0.59, 0.86]}, "log10_rate_constant_per_s": {"rev-vdW-DF2": [-1.6, 1.8, 4.1], "r²SCAN+rVV10": [-3.7, 0.0, 2.6], "optB88-vdW": [-1.6, 1.7, 4.1], "RPBE": [7.6, 9.3, 10.5], "range": [11.3, 9.3, 7.9], "range_without_RPBE": [2.1, 1.8, 1.5]}}, "in_rev-vdW-DF2": {"bonded": "C to 1 Si; O to 2 Mo", "bonds_to_the_slab_Å": {"C1–Si(s)": [1.94], "O4–Mo(s)": [2.09, 2.09]}, "own_bonds_Å": {"C1–H2": 1.1, "C1–H3": 1.1, "C1–O4": 1.44}, "bader_charge_e": -1.17, "bader_charges_e": {"C1": -0.16, "H2": 0.03, "H3": 0.03, "O4": -1.06}, "work_function_eV": {"clean": 4.92, "with_it": 4.77}, "d_band_centre_of_the_bonded_atoms_when_clean_eV": -0.32, "largest_move_of_a_slab_atom_Å": 0.36, "wavenumbers_cm-1": "248 280 405 413 529 742 902 1152 1183 1390 2891 2956", "poses_and_their_eV_above_it_on_the_structures_mesh": [["C to 1 Si; O to 2 Mo", 0.0], ["C to 1 Si; O to 1 Si", 0.11], ["C to 1 Si; O to 1 Si", 0.22], ["C to 2 Mo; H to 1 Mo; O to 1 Si", 0.38]], "structure_Å": "C1 0.00 0.00 0.89; H2 0.45 0.81 1.49; H3 -0.78 -0.52 1.49; O4 1.02 -0.95 0.53; Si(s) -0.72 0.67 -0.78; Mo(s) 2.34 -0.28 -0.95; Mo(s) 0.45 -2.31 -0.95"}, "run_times": ["a search for a fragment's poses with the learned potential PET-MAD (58 atoms): 130 s on 16 vCPUs (Intel Xeon).", "relaxations with a learned potential, and not DFT (58 atoms): 10 s on one shared H100.", "rev-vdW-DF2 relaxation of a slab, 5 runs (54 to 58 atoms): 20 to 143 s each on 16 vCPUs (AMD EPYC, Intel Xeon).", "rev-vdW-DF2 single point on a slab, with a search for lower electronic states, 3 runs (54 to 58 atoms): 14 to 204 s each on 16 vCPUs (AMD EPYC, Intel Xeon).", "r²SCAN+rVV10 single point on a slab, with a search for lower electronic states, 2 runs (54 to 58 atoms): 92 to 105 s each on 16 vCPUs (AMD EPYC, Intel Xeon).", "optB88-vdW single point on a slab, with a search for lower electronic states, 2 runs (54 to 58 atoms): 19 to 48 s each on 16 vCPUs (AMD EPYC, Intel Xeon).", "RPBE single point on a slab, with a search for lower electronic states, 2 runs (54 to 58 atoms): 16 to 86 s each on 16 vCPUs (AMD EPYC, Intel Xeon).", "rev-vdW-DF2 force constants of an adsorbate by finite differences in the DFT code (58 atoms): 566 s on 16 vCPUs (Intel Xeon)."]}